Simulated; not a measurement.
{"formula": "NiV2Se5", "space_group": "Cmcm", "property": "altermagnetism and spin splitting", "method": {"name": "r²SCAN+rVV10", "program": "The DFT code and BoltzTraP2 26.3.1", "known_error": "Its classing of a given order agreed with a second analysis for all 137 antiferromagnets in our tests, and r²SCAN overstated the largest splitting by 40% in the one metal that we set against photoemission (Yang et al., arXiv:2405.12575)."}, "notes": ["The remaining notes are on the crystal's structure and ground state.", "Without a U, r²SCAN+rVV10 can turn an insulating sulfide or selenide with moments into a metal, as r²SCAN did GaV₄S₈ in our tests, though most such metals had no gap in HSE06 either.", "r²SCAN+rVV10 can give a metal moments that are too large, or that the real one lacks, and can choose the wrong order."], "values": {"is_altermagnet": true, "largest_spin_moment_within_a_sphere_μB": 0.82, "wave_type": "d", "mean_splitting_in_the_top_1_eV_of_filled_states_eV": 0.018, "mean_splitting_in_the_bottom_1_eV_of_empty_states_eV": 0.012, "largest_splitting_in_those_filled_states_eV": 0.133, "largest_spin_polarisation_of_a_current_percent": null, "is_clearly_below_other_sorts_of_order": false, "best_other_order_less_best_altermagnet_meV_per_magnetic_atom": -1.1}, "structure": {"cell": {"a": 3.337, "b": 12.691, "c": 15.289}, "sites": [["Ni", "4c", 0, 0.199, 0.25], ["V", "8f", 0, 0.2792, 0.6101], ["Se", "4c", 0, 0.8239, 0.25], ["Se", "8f", 0, 0.083, 0.1362], ["Se", "8f", 0, 0.349, 0.0468]], "relaxed_in": "r²SCAN+rVV10", "starting_structure": "a guess, made by putting other elements into another crystal's structure, and relaxing or resizing it with learned potentials"}, "ground_state": {"method": "r²SCAN+rVV10", "program": "dft", "energy_above_hull_meV_per_atom": 72, "magnetic_order": "antiferromagnetic"}, "notes_on_the_results": {"notes": ["In the calculated order, spins are parallel out to 3.83 Å, and opposed in all of the V–V pairs at 4.28 Å and in all at 5.43 Å. The real crystal's pattern can be another.", "It is an altermagnet, of d-wave type. No translation or inversion takes one spin's atoms to the other's, but a twofold rotation does. So the two spins' bands are split, with a sign that changes across two surfaces through Γ. Of the orders that were searched, the best that isn't an altermagnet lies 7.7 meV per V higher. That compares the best order of each sort on the structure and k-points of the search's rougher runs, and so leaves out what each gains by relaxing. An order that alternates from cell to cell is no altermagnet. For each of the 5 distinct ways to double the cell, the one that is most like this order was also run, with no atom moved from this order's own relaxed structure. The lowest of those, which alternates across the (010) planes, lies within 4 meV per V of it, which is too close to rank. The energy that is given for the best other order counts the lowest of the doubled cells too.", "The splittings leave out spin–orbit coupling, and are between each band and the same band of the other spin at its k-point. A mean splitting is over a mesh of 251 k-points that is skewed to keep off the planes where symmetry allows no splitting. The largest splitting found in the top 1 eV of the filled states is 0.13 eV, between −1.05 and −0.91 eV from the Fermi level, at a point near k = (0.18, 0.63, 0.28). Bands are paired in order of energy, which understates a splitting where they cross. By BoltzTraP2, at 300 K and with one relaxation time for both spins, a current is polarised by 1% at most, which is less than the k-mesh resolves. Here k is in the reciprocal axes of the conventional cell."]}, "run_times": {"this_property": ["r²SCAN+rVV10 single point with band energies (16 atoms, 324 k-points, bands at 125 k-points, spin-polarised): 71 s on 16 vCPUs (Intel Xeon).", "BoltzTraP2, band interpolation and Boltzmann transport for one spin (16 atoms, 11 bands, 214 irreducible k-points): 3 s on 16 vCPUs (AMD EPYC).", "r²SCAN+rVV10 single point, 8 runs (spin-polarised): from 28 s (16 atoms, 160 k-points) to 1.7 min (32 atoms, 80 k-points) on 16 vCPUs, summing to 8.3 min.", "Together these used 2.6 vCPU-hours."]}}